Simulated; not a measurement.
{"formula": "Zn2SeS", "space_group": "P3m1", "property": "point defect", "of": {"defect": "Li on Zn's site", "site": ["Zn", "1a", 0, 0, 0]}, "method": {"name": "HSE06 supercell at one k-point, with the atoms held where r²SCAN left them after a search in PBEsol, and corrected for its size", "program": "VASP 6.6.1, with our DFT code for the band gap and the permittivities, and pydefect 0.10.1 for the correction", "known_error": "Only two deep acceptors' levels were checked, which were 0.06 and 0.13 eV deeper than measured."}, "notes": ["Charges from +1 to −1 were calculated, in a supercell of 48 atoms whose images lie 10.1 Å apart. There, at one mean-value k-point, away from Γ, VASP relaxed nine defect structures with PBEsol, and then, with r²SCAN, the best at each charge that the defect held. A relaxation stops, often at its first step in the second functional, once it is predicted to gain under 4 meV more in the first or 8 meV in the second, and that gain is counted. One that runs out of steps may have up to 50 meV left. The size correction (after Kumagai and Oba) uses a static permittivity of 8.7 to 9.2 by axis. Of two sites it is on the one that is lowest at a charge of −1, by 0.28 eV in PBEsol. Its other charges were started only there, and on another site its levels may differ.", "Only the nearest neighbours are listed, so longer bonds may be left out.", "The remaining notes are on the crystal's structure and ground state.", "The gap in r²SCAN is typically 20 to 30% too narrow, by our tests."], "caution": "Some of these results are doubtful; see the notes after them.", "structure": {"cell": {"a": 3.903, "c": 6.411}, "sites": [["Zn", "1a", 0, 0, 0], ["Zn", "1b", "1/3", "2/3", 0.4775], ["Se", "1a", 0, 0, 0.6166], ["S", "1b", "1/3", "2/3", 0.1136]], "relaxed_in": "r²SCAN", "starting_structure": "a calculated one from the Open Quantum Materials Database"}, "values": {"host_band_gap_eV": 2.66, "stable_charges": [0, -1], "transition_levels": [{"charges": "0/-1", "above_valence_band_eV": 0.13, "below_conduction_band_eV": 2.53, "kind": "shallow acceptor"}]}, "ground_state": {"method": "r²SCAN", "program": "our DFT code", "energy_above_hull_meV_per_atom": 16, "magnetic_order": "none"}, "notes_on_the_results": {"notes": ["VASP then ran HSE06 on two of the defect's structures and on the perfect cell, with the atoms held. Those are the states that were stable in r²SCAN or might become so, and the hybrid hasn't tested any other charge. The valence-band top is the perfect cell's highest level, moved by r²SCAN's step from its k-point to the true top, and the gap of 2.7 eV is HSE06's by our DFT code.", "As the Fermi level rises through the gap, the defect's charge goes from 0 to −1. (0/−1) is shallow: no deeper state of its hole was found, and a hydrogen-like model with a calculated band mass of 0.75 free-electron masses binds it by roughly 0.13 eV. No positive state was found to be stable in the gap.", "Counting from the valence-band top, the study from r²SCAN's energies, in the same gap, has (0/−1) shallow, about 0.13 eV from the valence-band top by a hydrogen-like model.", "At a charge of −1, it has 3 S at 2.41 to 2.44 Å and 1 Se at 2.51 Å, where Zn had 3 S at 2.37 Å and 1 Se at 2.46 Å.", "In HSE06 some of the charge is in a band at a charge of 0, so that state is left out.", "These further numbers aren't settled. A state at a charge of 0 isn't counted, since some of the charge is in a band. If it is counted, then by HSE06's own states, at 0 and −1, (0/−1) lies 0.13 eV above the valence-band top. The energy of so spread a hole depends on the cell. At its one k-point, the perfect crystal's highest filled level lies 0.23 eV below the valence-band top, and the hole gains up to 0.13 eV by exchange with itself.", "A shallow level's depth isn't the hybrid's own, since the model takes its mass and permittivity from the study in r²SCAN. HSE06 often makes so wide a gap too narrow, by a few tenths of an eV or, in the widest, by over 2 eV, so levels may lie further from one edge or both than is given, and one just inside the true gap may be missed.", "The remaining notes are on the crystal's structure and ground state.", "Another structure of this formula, one from the Materials Project in space group P-4m2, lies 6 meV per atom below the crystal."]}, "run_times": {"this_property": ["Our DFT code, r²SCAN single point (4 atoms, 144 k-points): 4 s on 4 vCPUs (AMD EPYC).", "Our DFT code, HSE06 single point (4 atoms, 144 k-points): 11 s on 16 vCPUs (AMD EPYC).", "Our DFT code, r²SCAN single point with band energies (4 atoms, 288 k-points, bands at 4 k-points): 7 s on 4 vCPUs (AMD EPYC).", "Our DFT code, r²SCAN DFPT Γ-point phonons, permittivity and Born charges with their ground state (4 atoms, 240 k-points, further k-points of its own for the field's response): 36 s on 4 vCPUs (AMD EPYC).", "pydefect, finite-size charge corrections, 9 runs: 2 to 3 s each on 4 vCPUs (AMD EPYC), summing to 24 s.", "Its runs, timed or not, include those on the perfect crystal, and the semilocal search for the defect's structures."]}}